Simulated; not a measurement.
{"material": "amorphous Ta₀.₅Y₀.₅O₁.₄₅N₀.₃₆ on 4H-SiC", "family": "amorphous insulators on GaN and silicon carbide", "design": {"channel": "4H-SiC", "host": "Ta", "guest": "Y", "share": 0.5, "nitrogen": 0.2}, "what": "one periodic stack of amorphous Ta₀.₅Y₀.₅O₁.₄₅N₀.₃₆ and 4H-SiC(0001), with two interfaces", "formula": "Ta16Y16C120H24N14O55Si120", "method": "Quenched from the melt with the learned potential PET-MAD, and partly relaxed in r²SCAN with the channel's inner planes held. The barriers use this stack's line-up, HSE06 edges for the channel, and dielectric-dependent PBE0 edges for the vibrating glass. The channel is two mirrored halves, whose backs are capped with hydrogen and face each other across a gap.", "check_against_measurements": {"summary": "Barriers for holes were compared with 18 photoemission values from three groups, mostly of simple oxides on GaN. A change of insulator within one group's values was 0.63 eV off, against 1.03 eV for predicting no change, but among the metal oxides alone it was hardly better than predicting no change. Barriers for electrons failed the same check (1.6 eV off, no better than no change), and oxynitrides, the interface's own dipole and the other properties are unchecked.", "properties": {"barrier for holes": {"bar": "missed, with an error in a change of 0.63 eV, where 0.5 was allowed and predicting no change gives 1.03", "least_change_taken_as_resolved": "0.65 eV"}}, "failed": {"barrier for electrons": "an error in a change of 1.63 eV, against a bar of 0.50 and 1.60 for predicting no change"}}, "known_limit": "Against 12 measured cases on GaN and SiC, ten of this method's conduction edges were within about 0.8 eV, as often high as low. MgO's was about 3 eV too low, and that of an oxide of Al and Ti 1.5 eV too high. So a change in the barrier for electrons between insulators was no better than predicting none.", "caveats": ["By our own rule, a cell is partly crystallised if its cations' strongest Bragg peak is over half a perfect crystal's. Glassy ones have 0.15 to 0.4 of it, and some lie between.", "The hybrid's gaps of these glasses can miss those of real films by about 2 eV either way. Silica's is 9.9 eV against a measured 8.9 (Afanas'ev and Stesmans, 2000), and MgO's barriers on GaN are 2.3 eV for holes and 0.1 for electrons, against a measured 1.2 and 2.8 (Supardan and colleagues, 2019)."], "quench_ps": 14.1, "partly_crystallised": false, "strongest_bragg_peak_of_the_cations": 0.229, "barriers_ev": {"electrons": 0.301, "holes": 1.215}, "r2scan_gap_at_one_k_point_ev": 0.903, "largest_force_left_ev_angstrom": 0.072, "structure_from_learned_potential": {"lattice_angstrom": [[9.228, 5.328, 0.0], [-9.228, 5.328, 0.0], [0.0, 0.0, 44.275]], "sites_fractional": [["Si", 0.9973, 0.4929, 0.62], ["Si", 0.1633, 0.8237, 0.6182], ["Si", 0.0054, 0.9992, 0.6219], ["Si", 0.1701, 0.3316, 0.6169], ["Si", 0.3327, 0.6622, 0.618], ["Si", 0.3309, 0.1636, 0.616], ["Si", 0.5008, 0.4975, 0.6184], ["Si", 0.6673, 0.8335, 0.6214], ["Si", 0.4959, 0.9989, 0.6195], ["Si", 0.6661, 0.3299, 0.6186], ["Si", 0.8386, 0.6641, 0.6209], ["Si", 0.8322, 0.1651, 0.6211], ["C", 0.1642, 0.6595, 0.6045], ["C", 0.3289, 0.9942, 0.6043], ["C", 0.1656, 0.1638, 0.6037], ["C", 0.3359, 0.4984, 0.6033], ["C", 0.5004, 0.8328, 0.6055], ["C", 0.5005, 0.331, 0.6046], ["C", 0.6699, 0.6662, 0.6066], ["C", 0.8352, 0.9988, 0.6067], ["C", 0.6653, 0.1633, 0.6051], ["C", 0.833, 0.4971, 0.605], ["C", 0.0005, 0.8309, 0.6052], ["C", 0.9999, 0.3296, 0.6051], ["Si", 0.1658, 0.6651, 0.5621], ["Si", 0.3323, 0.9991, 0.5617], ["Si", 0.166, 0.1656, 0.5616], ["Si", 0.3339, 0.5001, 0.5615], ["Si", 0.5007, 0.8336, 0.5626], ["Si", 0.5, 0.333, 0.5618], ["Si", 0.6677, 0.6672, 0.563], ["Si", 0.8337, 0.9999, 0.5634], ["Si", 0.6668, 0.1658, 0.5625], ["Si", 0.8335, 0.4999, 0.5624], ["Si", 0.9996, 0.833, 0.5626], ["Si", 0.9994, 0.3326, 0.5624], ["C", 0.1667, 0.5, 0.548], ["C", 0.3333, 0.8333, 0.548], ["C", 0.1667, 1.0, 0.548], ["C", 0.3333, 0.3333, 0.548], ["C", 0.5, 0.6667, 0.548], ["C", 0.5, 0.1667, 0.548], ["C", 0.6667, 0.5, 0.548], ["C", 0.8333, 0.8333, 0.548], ["C", 0.6667, 1.0, 0.548], ["C", 0.8333, 0.3333, 0.548], ["C", 0.0, 0.6667, 0.548], ["C", 0.0, 0.1667, 0.548], ["Si", 0.1667, 0.5, 0.5052], ["Si", 0.3333, 0.8333, 0.5052], ["Si", 0.1667, 1.0, 0.5052], ["Si", 0.3333, 0.3333, 0.5052], ["Si", 0.5, 0.6667, 0.5052], ["Si", 0.5, 0.1667, 0.5052], ["Si", 0.6667, 0.5, 0.5052], ["Si", 0.8333, 0.8333, 0.5052], ["Si", 0.6667, 1.0, 0.5052], ["Si", 0.8333, 0.3333, 0.5052], ["Si", 0.0, 0.6667, 0.5052], ["Si", 0.0, 0.1667, 0.5052], ["C", 0.1667, 0.6667, 0.491], ["C", 0.3333, 0.0, 0.491], ["C", 0.1667, 0.1667, 0.491], ["C", 0.3333, 0.5, 0.491], ["C", 0.5, 0.8333, 0.491], ["C", 0.5, 0.3333, 0.491], ["C", 0.6667, 0.6667, 0.491], ["C", 0.8333, 0.0, 0.491], ["C", 0.6667, 0.1667, 0.491], ["C", 0.8333, 0.5, 0.491], ["C", 0.0, 0.8333, 0.491], ["C", 0.0, 0.3333, 0.491], ["Si", 0.1667, 0.6667, 0.4483], ["Si", 0.3333, 0.0, 0.4483], ["Si", 0.1667, 0.1667, 0.4483], ["Si", 0.3333, 0.5, 0.4483], ["Si", 0.5, 0.8333, 0.4483], ["Si", 0.5, 0.3333, 0.4483], ["Si", 0.6667, 0.6667, 0.4483], ["Si", 0.8333, 0.0, 0.4483], ["Si", 0.6667, 0.1667, 0.4483], ["Si", 0.8333, 0.5, 0.4483], ["Si", 0.0, 0.8333, 0.4483], ["Si", 0.0, 0.3333, 0.4483], ["C", 1.0, 0.5, 0.4342], ["C", 0.1667, 0.8333, 0.4342], ["C", 0.0, 0.0, 0.4342], ["C", 0.1667, 0.3333, 0.4342], ["C", 0.3333, 0.6667, 0.4342], ["C", 0.3333, 0.1667, 0.4342], ["C", 0.5, 0.5, 0.4342], ["C", 0.6667, 0.8333, 0.4342], ["C", 0.5, 1.0, 0.4342], ["C", 0.6667, 0.3333, 0.4342], ["C", 0.8333, 0.6667, 0.4342], ["C", 0.8333, 0.1667, 0.4342], ["Si", 1.0, 0.5, 0.3915], ["Si", 0.1667, 0.8333, 0.3915], ["Si", 0.0, 0.0, 0.3915], ["Si", 0.1667, 0.3333, 0.3915], ["Si", 0.3333, 0.6667, 0.3915], ["Si", 0.3333, 0.1667, 0.3915], ["Si", 0.5, 0.5, 0.3915], ["Si", 0.6667, 0.8333, 0.3915], ["Si", 0.5, 1.0, 0.3915], ["Si", 0.6667, 0.3333, 0.3915], ["Si", 0.8333, 0.6667, 0.3915], ["Si", 0.8333, 0.1667, 0.3915], ["C", 0.1667, 0.6667, 0.3772], ["C", 0.3333, 0.0, 0.3772], ["C", 0.1667, 0.1667, 0.3772], ["C", 0.3333, 0.5, 0.3772], ["C", 0.5, 0.8333, 0.3772], ["C", 0.5, 0.3333, 0.3772], ["C", 0.6667, 0.6667, 0.3772], ["C", 0.8333, 0.0, 0.3772], ["C", 0.6667, 0.1667, 0.3772], ["C", 0.8333, 0.5, 0.3772], ["C", 0.0, 0.8333, 0.3772], ["C", 0.0, 0.3333, 0.3772], ["H", 0.1667, 0.6667, 0.3531], ["H", 0.3333, 0.0, 0.3531], ["H", 0.1667, 0.1667, 0.3531], ["H", 0.3333, 0.5, 0.3531], ["H", 0.5, 0.8333, 0.3531], ["H", 0.5, 0.3333, 0.3531], ["H", 0.6667, 0.6667, 0.3531], ["H", 0.8333, 0.0, 0.3531], ["H", 0.6667, 0.1667, 0.3531], ["H", 0.8333, 0.5, 0.3531], ["H", 0.0, 0.8333, 0.3531], ["H", 0.0, 0.3333, 0.3531], ["Si", 0.0003, 0.5067, 0.9994], ["Si", 0.1699, 0.8413, 0.9992], ["Si", 0.9996, 0.0048, 0.9993], ["Si", 0.1674, 0.3378, 0.9984], ["Si", 0.3334, 0.669, 0.9999], ["Si", 0.3333, 0.1694, 0.0001], ["Si", 0.5032, 0.5053, 0.9994], ["Si", 0.6651, 0.8374, 0.9977], ["Si", 0.498, 0.0051, 0.9993], ["Si", 0.6671, 0.3375, 0.0006], ["Si", 0.8343, 0.6735, 0.9986], ["Si", 0.8329, 0.1702, 0.9993], ["C", 0.1673, 0.6721, 0.0135], ["C", 0.334, 0.0043, 0.0144], ["C", 0.1668, 0.171, 0.0134], ["C", 0.3334, 0.5024, 0.0137], ["C", 0.4988, 0.8374, 0.0131], ["C", 0.5, 0.3359, 0.014], ["C", 0.6679, 0.6727, 0.0134], ["C", 0.8329, 0.0037, 0.0132], ["C", 0.6667, 0.1689, 0.0137], ["C", 0.8338, 0.5051, 0.0139], ["C", 0.0024, 0.8394, 0.0134], ["C", 0.9999, 0.3374, 0.0132], ["Si", 0.1667, 0.6677, 0.0565], ["Si", 0.3334, 0.0005, 0.0569], ["Si", 0.1666, 0.1675, 0.0565], ["Si", 0.3332, 0.5003, 0.0565], ["Si", 0.4998, 0.8339, 0.0563], ["Si", 0.5, 0.3338, 0.0567], ["Si", 0.667, 0.668, 0.0562], ["Si", 0.8332, 0.0004, 0.0563], ["Si", 0.6667, 0.1667, 0.0567], ["Si", 0.8335, 0.5011, 0.0566], ["Si", 0.0004, 0.8345, 0.0564], ["Si", 0.0, 0.3339, 0.0564], ["C", 0.1667, 0.5, 0.071], ["C", 0.3333, 0.8333, 0.071], ["C", 0.1667, 1.0, 0.071], ["C", 0.3333, 0.3333, 0.071], ["C", 0.5, 0.6667, 0.071], ["C", 0.5, 0.1667, 0.071], ["C", 0.6667, 0.5, 0.071], ["C", 0.8333, 0.8333, 0.071], ["C", 0.6667, 1.0, 0.071], ["C", 0.8333, 0.3333, 0.071], ["C", 0.0, 0.6667, 0.071], ["C", 0.0, 0.1667, 0.071], ["Si", 0.1667, 0.5, 0.1137], ["Si", 0.3333, 0.8333, 0.1137], ["Si", 0.1667, 1.0, 0.1137], ["Si", 0.3333, 0.3333, 0.1137], ["Si", 0.5, 0.6667, 0.1137], ["Si", 0.5, 0.1667, 0.1137], ["Si", 0.6667, 0.5, 0.1137], ["Si", 0.8333, 0.8333, 0.1137], ["Si", 0.6667, 1.0, 0.1137], ["Si", 0.8333, 0.3333, 0.1137], ["Si", 0.0, 0.6667, 0.1137], ["Si", 0.0, 0.1667, 0.1137], ["C", 0.1667, 0.6667, 0.128], ["C", 0.3333, 0.0, 0.128], ["C", 0.1667, 0.1667, 0.128], ["C", 0.3333, 0.5, 0.128], ["C", 0.5, 0.8333, 0.128], ["C", 0.5, 0.3333, 0.128], ["C", 0.6667, 0.6667, 0.128], ["C", 0.8333, 0.0, 0.128], ["C", 0.6667, 0.1667, 0.128], ["C", 0.8333, 0.5, 0.128], ["C", 0.0, 0.8333, 0.128], ["C", 0.0, 0.3333, 0.128], ["Si", 0.1667, 0.6667, 0.1706], ["Si", 0.3333, 0.0, 0.1706], ["Si", 0.1667, 0.1667, 0.1706], ["Si", 0.3333, 0.5, 0.1706], ["Si", 0.5, 0.8333, 0.1706], ["Si", 0.5, 0.3333, 0.1706], ["Si", 0.6667, 0.6667, 0.1706], ["Si", 0.8333, 0.0, 0.1706], ["Si", 0.6667, 0.1667, 0.1706], ["Si", 0.8333, 0.5, 0.1706], ["Si", 0.0, 0.8333, 0.1706], ["Si", 0.0, 0.3333, 0.1706], ["C", 1.0, 0.5, 0.1847], ["C", 0.1667, 0.8333, 0.1847], ["C", 0.0, 0.0, 0.1847], ["C", 0.1667, 0.3333, 0.1847], ["C", 0.3333, 0.6667, 0.1847], ["C", 0.3333, 0.1667, 0.1847], ["C", 0.5, 0.5, 0.1847], ["C", 0.6667, 0.8333, 0.1847], ["C", 0.5, 1.0, 0.1847], ["C", 0.6667, 0.3333, 0.1847], ["C", 0.8333, 0.6667, 0.1847], ["C", 0.8333, 0.1667, 0.1847], ["Si", 1.0, 0.5, 0.2275], ["Si", 0.1667, 0.8333, 0.2275], ["Si", 0.0, 0.0, 0.2275], ["Si", 0.1667, 0.3333, 0.2275], ["Si", 0.3333, 0.6667, 0.2275], ["Si", 0.3333, 0.1667, 0.2275], ["Si", 0.5, 0.5, 0.2275], ["Si", 0.6667, 0.8333, 0.2275], ["Si", 0.5, 1.0, 0.2275], ["Si", 0.6667, 0.3333, 0.2275], ["Si", 0.8333, 0.6667, 0.2275], ["Si", 0.8333, 0.1667, 0.2275], ["C", 0.1667, 0.6667, 0.2417], ["C", 0.3333, 0.0, 0.2417], ["C", 0.1667, 0.1667, 0.2417], ["C", 0.3333, 0.5, 0.2417], ["C", 0.5, 0.8333, 0.2417], ["C", 0.5, 0.3333, 0.2417], ["C", 0.6667, 0.6667, 0.2417], ["C", 0.8333, 0.0, 0.2417], ["C", 0.6667, 0.1667, 0.2417], ["C", 0.8333, 0.5, 0.2417], ["C", 0.0, 0.8333, 0.2417], ["C", 0.0, 0.3333, 0.2417], ["H", 0.1667, 0.6667, 0.2659], ["H", 0.3333, 0.0, 0.2659], ["H", 0.1667, 0.1667, 0.2659], ["H", 0.3333, 0.5, 0.2659], ["H", 0.5, 0.8333, 0.2659], ["H", 0.5, 0.3333, 0.2659], ["H", 0.6667, 0.6667, 0.2659], ["H", 0.8333, 0.0, 0.2659], ["H", 0.6667, 0.1667, 0.2659], ["H", 0.8333, 0.5, 0.2659], ["H", 0.0, 0.8333, 0.2659], ["H", 0.0, 0.3333, 0.2659], ["Y", 0.8394, 0.8224, 0.6891], ["O", 0.3283, 0.9634, 0.8478], ["O", 0.6371, 0.2444, 0.7157], ["O", 0.1624, 0.8053, 0.6555], ["O", 0.6593, 0.8524, 0.9616], ["N", 0.7043, 0.2173, 0.9038], ["O", 0.4898, 0.4867, 0.6554], ["Y", 0.8773, 0.8194, 0.7739], ["O", 0.4241, 0.2031, 0.7801], ["O", 0.7387, 0.7056, 0.7318], ["O", 0.886, 0.2541, 0.72], ["O", 0.9548, 0.4169, 0.8344], ["Y", 0.878, 0.2359, 0.8721], ["O", 0.7652, 0.5481, 0.8466], ["Ta", 0.3427, 0.0246, 0.931], ["N", 0.0837, 0.5114, 0.7692], ["Ta", 0.5517, 0.6142, 0.7498], ["O", 0.1802, 0.4035, 0.7071], ["O", 0.418, 0.9178, 0.9069], ["N", 0.3343, 0.4157, 0.8356], ["Ta", 0.0108, 0.1592, 0.9329], ["O", 0.1843, 0.8589, 0.9617], ["O", 0.1639, 0.6539, 0.9077], ["Y", 0.2692, 0.1215, 0.8673], ["O", 0.1478, 0.1776, 0.9052], ["N", 0.0064, 0.513, 0.9599], ["Y", 0.5128, 0.0759, 0.8157], ["N", 0.4172, 0.1921, 0.9057], ["O", 0.6652, 0.8363, 0.6586], ["Ta", 0.393, 0.5428, 0.8687], ["O", 0.831, 0.1746, 0.9609], ["Y", 0.2376, 0.0161, 0.6818], ["O", 0.0015, 0.7167, 0.7904], ["Y", 0.0242, 0.1886, 0.6887], ["O", 0.6668, 0.3284, 0.6555], ["N", 0.9157, 0.008, 0.7242], ["Y", 0.4822, 0.8462, 0.6871], ["O", 0.6747, 0.1677, 0.7734], ["Ta", 0.2732, 0.7937, 0.8732], ["O", 0.0118, 0.1894, 0.8396], ["Y", 0.1857, 0.82, 0.7565], ["O", 0.1776, 0.9233, 0.9029], ["O", 0.7683, 0.4555, 0.7939], ["O", 0.8505, 0.0562, 0.9056], ["Ta", 0.9258, 0.5768, 0.825], ["O", 0.3555, 0.9641, 0.7164], ["O", 0.8342, 0.5048, 0.9107], ["Y", 0.6335, 0.3775, 0.8822], ["O", 0.8484, 0.6859, 0.9626], ["O", 0.1886, 0.6641, 0.7159], ["Ta", 0.8532, 0.0482, 0.8153], ["O", 0.2713, 0.4733, 0.9032], ["O", 0.5097, 0.2534, 0.8417], ["Y", 0.8426, 0.3908, 0.7563], ["O", 0.0469, 0.8169, 0.7081], ["O", 0.4818, 0.4198, 0.7499], ["N", 0.1622, 0.3379, 0.9587], ["O", 0.6747, 0.3331, 0.9635], ["Ta", 0.8153, 0.3485, 0.9349], ["Ta", 0.3478, 0.5077, 0.6786], ["Ta", 0.168, 0.5191, 0.937], ["O", 0.386, 0.6235, 0.7697], ["O", 0.1402, 0.0086, 0.7632], ["O", 0.4734, 0.9982, 0.6557], ["O", 0.5318, 0.5114, 0.8892], ["O", 0.1873, 0.3335, 0.6535], ["O", 0.3299, 0.1607, 0.9626], ["Ta", 0.2271, 0.5265, 0.7429], ["O", 0.8809, 0.5087, 0.7115], ["Ta", 0.799, 0.3186, 0.6833], ["Ta", 0.5296, 0.0728, 0.7415], ["N", 0.3833, 0.716, 0.8579], ["O", 0.9386, 0.1944, 0.7829], ["Y", 0.5537, 0.424, 0.8074], ["N", 0.0268, 0.0075, 0.6599], ["O", 0.3992, 0.9408, 0.775], ["O", 0.9068, 0.9107, 0.8202], ["O", 0.9932, 0.3395, 0.915], ["Ta", 0.2779, 0.2046, 0.7548], ["Ta", 0.0384, 0.6485, 0.6879], ["O", 0.5038, 0.5003, 0.9633], ["O", 0.0003, 0.0213, 0.9617], ["Y", 0.1293, 0.3848, 0.8092], ["Y", 0.6353, 0.9825, 0.9286], ["O", 0.8588, 0.6686, 0.6578], ["N", 0.4476, 0.6329, 0.7121], ["O", 0.0858, 0.7004, 0.8512], ["O", 0.2671, 0.1918, 0.7126], ["N", 0.9801, 0.488, 0.6589], ["N", 0.619, 0.9719, 0.7266], ["Y", 0.0026, 0.716, 0.9298], ["Y", 0.3694, 0.3551, 0.931], ["O", 0.2089, 0.3329, 0.7644], ["O", 0.7099, 0.0664, 0.8374], ["O", 0.4909, 0.0176, 0.9617], ["O", 0.319, 0.6539, 0.9625], ["O", 0.7437, 0.932, 0.7792], ["Ta", 0.8138, 0.0736, 0.7459], ["N", 0.8312, 0.1854, 0.6597], ["O", 0.6473, 0.6465, 0.7884], ["N", 0.3328, 0.6486, 0.6564]]}, "structure_after_r2scan": {"lattice_angstrom": [[9.228, 5.328, 0.0], [-9.228, 5.328, 0.0], [0.0, 0.0, 44.275]], "sites_fractional": [["Si", 0.9963, 0.4915, 0.6203], ["Si", 0.1607, 0.8208, 0.6191], ["Si", 0.004, 0.9959, 0.6224], ["Si", 0.1701, 0.3321, 0.6172], ["Si", 0.3321, 0.6608, 0.6191], ["Si", 0.3314, 0.1639, 0.61], ["Si", 0.4999, 0.4974, 0.6187], ["Si", 0.6672, 0.8322, 0.6215], ["Si", 0.4972, 0.9986, 0.6201], ["Si", 0.6671, 0.3289, 0.6185], ["Si", 0.8367, 0.6625, 0.6212], ["Si", 0.8318, 0.1639, 0.6212], ["C", 0.1642, 0.6591, 0.605], ["C", 0.3283, 0.9938, 0.6052], ["C", 0.1647, 0.1629, 0.6038], ["C", 0.3354, 0.4978, 0.6035], ["C", 0.4998, 0.8319, 0.6059], ["C", 0.501, 0.3307, 0.6046], ["C", 0.6686, 0.6648, 0.6066], ["C", 0.8352, 0.9978, 0.607], ["C", 0.6649, 0.1624, 0.6051], ["C", 0.8323, 0.4961, 0.6051], ["C", 0.9998, 0.8294, 0.6054], ["C", 0.9999, 0.3287, 0.6053], ["Si", 0.1652, 0.6645, 0.5624], ["Si", 0.3319, 0.9981, 0.5612], ["Si", 0.1651, 0.1655, 0.561], ["Si", 0.3338, 0.5005, 0.5617], ["Si", 0.5009, 0.8334, 0.5629], ["Si", 0.5009, 0.3339, 0.5611], ["Si", 0.6674, 0.6672, 0.5631], ["Si", 0.8335, 0.9993, 0.5635], ["Si", 0.6672, 0.1655, 0.5625], ["Si", 0.8338, 0.4997, 0.5625], ["Si", 0.9991, 0.8322, 0.5628], ["Si", 0.9996, 0.3328, 0.5626], ["C", 0.1667, 0.5, 0.548], ["C", 0.3333, 0.8333, 0.548], ["C", 0.1667, 1.0, 0.548], ["C", 0.3333, 0.3333, 0.548], ["C", 0.5, 0.6667, 0.548], ["C", 0.5, 0.1667, 0.548], ["C", 0.6667, 0.5, 0.548], ["C", 0.8333, 0.8333, 0.548], ["C", 0.6667, 1.0, 0.548], ["C", 0.8333, 0.3333, 0.548], ["C", 0.0, 0.6667, 0.548], ["C", 0.0, 0.1667, 0.548], ["Si", 0.1667, 0.5, 0.5052], ["Si", 0.3333, 0.8333, 0.5052], ["Si", 0.1667, 1.0, 0.5052], ["Si", 0.3333, 0.3333, 0.5052], ["Si", 0.5, 0.6667, 0.5052], ["Si", 0.5, 0.1667, 0.5052], ["Si", 0.6667, 0.5, 0.5052], ["Si", 0.8333, 0.8333, 0.5052], ["Si", 0.6667, 1.0, 0.5052], ["Si", 0.8333, 0.3333, 0.5052], ["Si", 0.0, 0.6667, 0.5052], ["Si", 0.0, 0.1667, 0.5052], ["C", 0.1667, 0.6667, 0.491], ["C", 0.3333, 0.0, 0.491], ["C", 0.1667, 0.1667, 0.491], ["C", 0.3333, 0.5, 0.491], ["C", 0.5, 0.8333, 0.491], ["C", 0.5, 0.3333, 0.491], ["C", 0.6667, 0.6667, 0.491], ["C", 0.8333, 0.0, 0.491], ["C", 0.6667, 0.1667, 0.491], ["C", 0.8333, 0.5, 0.491], ["C", 0.0, 0.8333, 0.491], ["C", 0.0, 0.3333, 0.491], ["Si", 0.1667, 0.6667, 0.4483], ["Si", 0.3333, 0.0, 0.4483], ["Si", 0.1667, 0.1667, 0.4483], ["Si", 0.3333, 0.5, 0.4483], ["Si", 0.5, 0.8333, 0.4483], ["Si", 0.5, 0.3333, 0.4483], ["Si", 0.6667, 0.6667, 0.4483], ["Si", 0.8333, 0.0, 0.4483], ["Si", 0.6667, 0.1667, 0.4483], ["Si", 0.8333, 0.5, 0.4483], ["Si", 0.0, 0.8333, 0.4483], ["Si", 0.0, 0.3333, 0.4483], ["C", 1.0, 0.5, 0.4342], ["C", 0.1667, 0.8333, 0.4342], ["C", 0.0, 0.0, 0.4342], ["C", 0.1667, 0.3333, 0.4342], ["C", 0.3333, 0.6667, 0.4342], ["C", 0.3333, 0.1667, 0.4342], ["C", 0.5, 0.5, 0.4342], ["C", 0.6667, 0.8333, 0.4342], ["C", 0.5, 1.0, 0.4342], ["C", 0.6667, 0.3333, 0.4342], ["C", 0.8333, 0.6667, 0.4342], ["C", 0.8333, 0.1667, 0.4342], ["Si", 1.0, 0.5, 0.3915], ["Si", 0.1667, 0.8333, 0.3915], ["Si", 0.0, 0.0, 0.3915], ["Si", 0.1667, 0.3333, 0.3915], ["Si", 0.3333, 0.6667, 0.3915], ["Si", 0.3333, 0.1667, 0.3915], ["Si", 0.5, 0.5, 0.3915], ["Si", 0.6667, 0.8333, 0.3915], ["Si", 0.5, 1.0, 0.3915], ["Si", 0.6667, 0.3333, 0.3915], ["Si", 0.8333, 0.6667, 0.3915], ["Si", 0.8333, 0.1667, 0.3915], ["C", 0.1667, 0.6667, 0.3772], ["C", 0.3333, 0.0, 0.3772], ["C", 0.1667, 0.1667, 0.3772], ["C", 0.3333, 0.5, 0.3772], ["C", 0.5, 0.8333, 0.3772], ["C", 0.5, 0.3333, 0.3772], ["C", 0.6667, 0.6667, 0.3772], ["C", 0.8333, 0.0, 0.3772], ["C", 0.6667, 0.1667, 0.3772], ["C", 0.8333, 0.5, 0.3772], ["C", 0.0, 0.8333, 0.3772], ["C", 0.0, 0.3333, 0.3772], ["H", 0.1667, 0.6667, 0.3531], ["H", 0.3333, 0.0, 0.3531], ["H", 0.1667, 0.1667, 0.3531], ["H", 0.3333, 0.5, 0.3531], ["H", 0.5, 0.8333, 0.3531], ["H", 0.5, 0.3333, 0.3531], ["H", 0.6667, 0.6667, 0.3531], ["H", 0.8333, 0.0, 0.3531], ["H", 0.6667, 0.1667, 0.3531], ["H", 0.8333, 0.5, 0.3531], ["H", 0.0, 0.8333, 0.3531], ["H", 0.0, 0.3333, 0.3531], ["Si", 0.9998, 0.5051, 0.9999], ["Si", 0.1693, 0.84, 0.9995], ["Si", 0.9993, 0.0036, 0.0001], ["Si", 0.1674, 0.3367, 0.999], ["Si", 0.3328, 0.6676, 0.0004], ["Si", 0.3331, 0.1679, 0.0005], ["Si", 0.5027, 0.5042, 0.9998], ["Si", 0.665, 0.8359, 0.9984], ["Si", 0.4977, 0.0039, 0.9997], ["Si", 0.6672, 0.3364, 0.001], ["Si", 0.8338, 0.6718, 0.9991], ["Si", 0.8326, 0.1689, 0.9999], ["C", 0.1671, 0.6712, 0.0137], ["C", 0.3337, 0.0031, 0.0146], ["C", 0.167, 0.1699, 0.0137], ["C", 0.3336, 0.5019, 0.0141], ["C", 0.4983, 0.8362, 0.0133], ["C", 0.5, 0.3348, 0.0141], ["C", 0.6677, 0.6713, 0.0137], ["C", 0.8327, 0.0026, 0.0136], ["C", 0.6663, 0.1678, 0.014], ["C", 0.8334, 0.5039, 0.0142], ["C", 0.0019, 0.8383, 0.0137], ["C", 0.9997, 0.3362, 0.0135], ["Si", 0.1665, 0.6675, 0.0566], ["Si", 0.3333, 0.0002, 0.057], ["Si", 0.1667, 0.1674, 0.0566], ["Si", 0.3331, 0.5, 0.0566], ["Si", 0.4996, 0.8336, 0.0563], ["Si", 0.5, 0.3335, 0.0567], ["Si", 0.6669, 0.6677, 0.0563], ["Si", 0.833, 0.0001, 0.0565], ["Si", 0.6666, 0.1664, 0.0568], ["Si", 0.8334, 0.5008, 0.0567], ["Si", 0.0004, 0.8343, 0.0565], ["Si", 0.9999, 0.3337, 0.0565], ["C", 0.1667, 0.5, 0.071], ["C", 0.3333, 0.8333, 0.071], ["C", 0.1667, 1.0, 0.071], ["C", 0.3333, 0.3333, 0.071], ["C", 0.5, 0.6667, 0.071], ["C", 0.5, 0.1667, 0.071], ["C", 0.6667, 0.5, 0.071], ["C", 0.8333, 0.8333, 0.071], ["C", 0.6667, 1.0, 0.071], ["C", 0.8333, 0.3333, 0.071], ["C", 0.0, 0.6667, 0.071], ["C", 0.0, 0.1667, 0.071], ["Si", 0.1667, 0.5, 0.1137], ["Si", 0.3333, 0.8333, 0.1137], ["Si", 0.1667, 1.0, 0.1137], ["Si", 0.3333, 0.3333, 0.1137], ["Si", 0.5, 0.6667, 0.1137], ["Si", 0.5, 0.1667, 0.1137], ["Si", 0.6667, 0.5, 0.1137], ["Si", 0.8333, 0.8333, 0.1137], ["Si", 0.6667, 1.0, 0.1137], ["Si", 0.8333, 0.3333, 0.1137], ["Si", 0.0, 0.6667, 0.1137], ["Si", 0.0, 0.1667, 0.1137], ["C", 0.1667, 0.6667, 0.128], ["C", 0.3333, 0.0, 0.128], ["C", 0.1667, 0.1667, 0.128], ["C", 0.3333, 0.5, 0.128], ["C", 0.5, 0.8333, 0.128], ["C", 0.5, 0.3333, 0.128], ["C", 0.6667, 0.6667, 0.128], ["C", 0.8333, 0.0, 0.128], ["C", 0.6667, 0.1667, 0.128], ["C", 0.8333, 0.5, 0.128], ["C", 0.0, 0.8333, 0.128], ["C", 0.0, 0.3333, 0.128], ["Si", 0.1667, 0.6667, 0.1706], ["Si", 0.3333, 0.0, 0.1706], ["Si", 0.1667, 0.1667, 0.1706], ["Si", 0.3333, 0.5, 0.1706], ["Si", 0.5, 0.8333, 0.1706], ["Si", 0.5, 0.3333, 0.1706], ["Si", 0.6667, 0.6667, 0.1706], ["Si", 0.8333, 0.0, 0.1706], ["Si", 0.6667, 0.1667, 0.1706], ["Si", 0.8333, 0.5, 0.1706], ["Si", 0.0, 0.8333, 0.1706], ["Si", 0.0, 0.3333, 0.1706], ["C", 1.0, 0.5, 0.1847], ["C", 0.1667, 0.8333, 0.1847], ["C", 0.0, 0.0, 0.1847], ["C", 0.1667, 0.3333, 0.1847], ["C", 0.3333, 0.6667, 0.1847], ["C", 0.3333, 0.1667, 0.1847], ["C", 0.5, 0.5, 0.1847], ["C", 0.6667, 0.8333, 0.1847], ["C", 0.5, 1.0, 0.1847], ["C", 0.6667, 0.3333, 0.1847], ["C", 0.8333, 0.6667, 0.1847], ["C", 0.8333, 0.1667, 0.1847], ["Si", 1.0, 0.5, 0.2275], ["Si", 0.1667, 0.8333, 0.2275], ["Si", 0.0, 0.0, 0.2275], ["Si", 0.1667, 0.3333, 0.2275], ["Si", 0.3333, 0.6667, 0.2275], ["Si", 0.3333, 0.1667, 0.2275], ["Si", 0.5, 0.5, 0.2275], ["Si", 0.6667, 0.8333, 0.2275], ["Si", 0.5, 1.0, 0.2275], ["Si", 0.6667, 0.3333, 0.2275], ["Si", 0.8333, 0.6667, 0.2275], ["Si", 0.8333, 0.1667, 0.2275], ["C", 0.1667, 0.6667, 0.2417], ["C", 0.3333, 0.0, 0.2417], ["C", 0.1667, 0.1667, 0.2417], ["C", 0.3333, 0.5, 0.2417], ["C", 0.5, 0.8333, 0.2417], ["C", 0.5, 0.3333, 0.2417], ["C", 0.6667, 0.6667, 0.2417], ["C", 0.8333, 0.0, 0.2417], ["C", 0.6667, 0.1667, 0.2417], ["C", 0.8333, 0.5, 0.2417], ["C", 0.0, 0.8333, 0.2417], ["C", 0.0, 0.3333, 0.2417], ["H", 0.1667, 0.6667, 0.2659], ["H", 0.3333, 0.0, 0.2659], ["H", 0.1667, 0.1667, 0.2659], ["H", 0.3333, 0.5, 0.2659], ["H", 0.5, 0.8333, 0.2659], ["H", 0.5, 0.3333, 0.2659], ["H", 0.6667, 0.6667, 0.2659], ["H", 0.8333, 0.0, 0.2659], ["H", 0.6667, 0.1667, 0.2659], ["H", 0.8333, 0.5, 0.2659], ["H", 0.0, 0.8333, 0.2659], ["H", 0.0, 0.3333, 0.2659], ["Y", 0.8339, 0.8166, 0.6894], ["O", 0.3315, 0.9613, 0.8488], ["O", 0.6377, 0.2408, 0.7164], ["O", 0.1609, 0.8029, 0.6565], ["O", 0.6595, 0.8493, 0.9622], ["N", 0.7033, 0.2131, 0.9044], ["O", 0.4894, 0.4814, 0.6555], ["Y", 0.8895, 0.8224, 0.773], ["O", 0.4279, 0.1987, 0.7812], ["O", 0.7445, 0.7021, 0.7326], ["O", 0.8884, 0.2529, 0.7202], ["O", 0.9563, 0.413, 0.8361], ["Y", 0.8749, 0.2242, 0.873], ["O", 0.7688, 0.5466, 0.847], ["Ta", 0.3423, 0.022, 0.9314], ["N", 0.0861, 0.5059, 0.7705], ["Ta", 0.5584, 0.6169, 0.7514], ["O", 0.1861, 0.3967, 0.7078], ["O", 0.4169, 0.9128, 0.9077], ["N", 0.33, 0.4024, 0.8375], ["Ta", 0.0114, 0.1578, 0.9337], ["O", 0.1821, 0.8562, 0.962], ["O", 0.1617, 0.6523, 0.9081], ["Y", 0.2718, 0.121, 0.8677], ["O", 0.1484, 0.1741, 0.9062], ["N", 0.0065, 0.5097, 0.9604], ["Y", 0.5144, 0.0723, 0.8166], ["N", 0.4193, 0.1907, 0.9063], ["O", 0.6665, 0.8342, 0.6587], ["Ta", 0.3937, 0.5373, 0.8693], ["O", 0.8316, 0.1734, 0.9615], ["Y", 0.2236, 0.0008, 0.6859], ["O", 0.0012, 0.7084, 0.79], ["Y", 0.0209, 0.188, 0.6877], ["O", 0.6646, 0.3264, 0.6556], ["N", 0.9249, 0.0085, 0.7244], ["Y", 0.4825, 0.8437, 0.6869], ["O", 0.6775, 0.1618, 0.773], ["Ta", 0.2737, 0.7907, 0.8739], ["O", 0.0069, 0.1802, 0.8399], ["Y", 0.1906, 0.8067, 0.7576], ["O", 0.1787, 0.9227, 0.9033], ["O", 0.7681, 0.4443, 0.795], ["O", 0.8493, 0.0507, 0.9066], ["Ta", 0.928, 0.5723, 0.8255], ["O", 0.3555, 0.95, 0.7172], ["O", 0.8335, 0.5016, 0.9117], ["Y", 0.6354, 0.3745, 0.8828], ["O", 0.8483, 0.6829, 0.9631], ["O", 0.1846, 0.6514, 0.7164], ["Ta", 0.8495, 0.0395, 0.815], ["O", 0.2733, 0.4714, 0.9037], ["O", 0.5128, 0.2505, 0.8421], ["Y", 0.842, 0.3871, 0.7565], ["O", 0.0461, 0.8086, 0.7097], ["O", 0.4839, 0.4216, 0.7537], ["N", 0.162, 0.3371, 0.9593], ["O", 0.6761, 0.3312, 0.9639], ["Ta", 0.8159, 0.3444, 0.9353], ["Ta", 0.3503, 0.5054, 0.6792], ["Ta", 0.1668, 0.5174, 0.9373], ["O", 0.3913, 0.6305, 0.769], ["O", 0.148, 0.0032, 0.7642], ["O", 0.4721, 0.9981, 0.6561], ["O", 0.5343, 0.5108, 0.89], ["O", 0.1883, 0.3294, 0.6536], ["O", 0.3291, 0.1579, 0.963], ["Ta", 0.2271, 0.5133, 0.7448], ["O", 0.8793, 0.5032, 0.7114], ["Ta", 0.7943, 0.3141, 0.6833], ["Ta", 0.5313, 0.0658, 0.7417], ["N", 0.3804, 0.7087, 0.8589], ["O", 0.9375, 0.1883, 0.7832], ["Y", 0.5588, 0.4221, 0.8078], ["N", 0.0296, 0.0057, 0.6604], ["O", 0.4037, 0.9378, 0.7755], ["O", 0.9092, 0.9066, 0.8196], ["O", 0.9935, 0.3359, 0.9154], ["Ta", 0.2835, 0.2006, 0.7562], ["Ta", 0.0404, 0.6416, 0.6885], ["O", 0.5021, 0.499, 0.9638], ["O", 0.0001, 0.0204, 0.9624], ["Y", 0.1266, 0.3755, 0.8112], ["Y", 0.634, 0.9761, 0.9293], ["O", 0.8554, 0.6667, 0.658], ["N", 0.4577, 0.6291, 0.7117], ["O", 0.087, 0.698, 0.8514], ["O", 0.2862, 0.1915, 0.7144], ["N", 0.978, 0.4822, 0.6594], ["N", 0.624, 0.9696, 0.7263], ["Y", 0.9998, 0.7156, 0.9299], ["Y", 0.3705, 0.3532, 0.9317], ["O", 0.2125, 0.3291, 0.7663], ["O", 0.7066, 0.0562, 0.8378], ["O", 0.4902, 0.0142, 0.9621], ["O", 0.3167, 0.6507, 0.9629], ["O", 0.7459, 0.9263, 0.7782], ["Ta", 0.8183, 0.071, 0.7457], ["N", 0.8291, 0.1818, 0.6601], ["O", 0.6536, 0.6478, 0.7895], ["N", 0.3304, 0.6459, 0.6575]]}, "definitions": "The barrier for holes is the channel's valence edge less the insulator's, and that for electrons is the insulator's conduction edge less the channel's. By our own rule, the glass's valence edge passes over one filled level for every 20 anions, which in oxides usually puts it 0.2 to 0.7 eV under the highest, and with nitrogen can put it further. Its conduction edge passes over up to as many empty levels that are spread over fewer than ten atoms.", "run_times": ["r²SCAN and HSE06 on the channel's crystal (8 atoms): 8 s on 16 vCPUs (Intel Xeon).", "melt, quench and vibrations of the glass with PET-MAD, 6 runs (96 atoms): 1,763 to 1,909 s each on 4 vCPUs (AMD EPYC).", "r²SCAN relaxation of the glass in the DFT code, 6 runs (96 atoms): 224 to 986 s each on 16 vCPUs (Intel Xeon).", "levels of the glass in the DFT code, once with HSE06 and twice with dielectric-dependent PBE0, 6 runs (96 atoms): 315 to 488 s each on 16 vCPUs (Intel Xeon).", "melt and quench of the insulator on the channel with PET-MAD, 10 runs (269 atoms): 802 to 1,471 s each on 16 vCPUs (AMD EPYC, Intel Xeon).", "r²SCAN relaxation of the stack in the DFT code, 10 runs (365 atoms): 210 to 545 s each on 16 vCPUs (Intel Xeon)."]}